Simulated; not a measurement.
{"formula": "YNi2Al2", "space_group": "I4/mmm", "property": "Bader charges", "method": {"name": "r²SCAN, with Bader's analysis of the density", "program": "our DFT code", "known_error": "In our tests on over 100 crystals, our DFT code's and VASP's mean charges of an element differed by 0.01 e in the median, and by about 0.3 e at most, in perchlorates, where our DFT code's match a calculation with all the electrons."}, "notes": ["Sites are numbered by element in the order of the structure's list, and are given only where an element's atoms differ by 0.05 e or more.", "A Bader charge is not an oxidation state: in a salt it's usually smaller, and in an alloy it also counts how the atoms share the space.", "Our own script averages the atoms' charges, and gives any maximum of the density on a bond between two like atoms of a non-metal or metalloid to those atoms.", "Electrons between the atoms, as in an electride, count as an atom's unless the density has a maximum there.", "The remaining notes are on the crystal's structure and ground state.", "Another structure of this formula, one from OQMD in space group I4/mmm too but with its atoms arranged differently, lies 6 meV per atom below the crystal."], "caution": "The crystal's structure or ground state is in some doubt; see the notes after the results.", "structure": {"cell": {"a": 4.056, "c": 19.75}, "sites": [["Y", "4e", 0, 0, 0.1284], ["Ni", "4d", 0, 0.5, 0.25], ["Ni", "4e", 0, 0, 0.4332], ["Al", "4c", 0, 0.5, 0], ["Al", "4e", 0, 0, 0.3125]], "relaxed_in": "r²SCAN", "starting_structure": "a calculated one from the Alexandria database"}, "values": {"mean_charges_e": {"Y": 1.71, "Ni": -2.13, "Al": 1.28}, "charges_of_unlike_sites_e": {"Ni1": -1.68, "Ni2": -2.58, "Al1": 1.24, "Al2": 1.32}, "mean_basin_volumes_Å3": {"Y": 15.4, "Ni": 22.9, "Al": 10.1}}, "ground_state": {"method": "r²SCAN", "program": "our DFT code", "energy_above_hull_meV_per_atom": 52, "magnetic_order": "ferromagnetic", "kind_of_order_is_decided_in_this_method": false}, "notes_on_the_results": {"notes": ["The remaining notes are on the crystal's structure and ground state.", "The magnetic order is undecided, since the lowest states are too close to rank with confidence. DFT often gives a metal weak moments that the real one lacks, so this one's may not be real."]}, "run_times": {"this_property": ["Our DFT code, r²SCAN single point with Bader charges (10 atoms, 576 k-points, spin-polarised): 33 s on 16 vCPUs (Intel Xeon)."]}}